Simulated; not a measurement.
{"formula": "InSn", "space_group": "P4/mmm", "property": "relaxed structure and formation energy", "method": {"name": "r²SCAN", "program": "dft", "known_error": "On alloys and other crystals with few anions or none in our tests, it missed measured formation enthalpies by 0.05 eV per atom and volumes by 1.5% on average. Its competing phases and elements may have used any of our builds. Put on one zero, their energies agreed within 0.13 meV per atom in nine of ten, but about one magnetic run in fifty ended in another state."}, "notes": ["A learned potential took the relaxation's first steps, and DFT finished it. No distortion of lower symmetry was looked for, except any that an order of spins or orbitals brings, so the crystal may be unstable against one.", "The values with spin–orbit coupling rest on a further run, with no atom moved. All the others leave it out.", "The hull is built from a list of measured and predicted phases of these elements, in the same method. Most of those were relaxed by a learned potential and then loosely by DFT, which in a few left the potential's cell as it was.", "The states at the Fermi level are averaged over about 0.1 eV.", "The formation energy is relative to tetragonal In and grey Sn.", "r²SCAN puts grey tin, the reference for Sn, about 0.1 eV per atom too far below white tin, the metal (against the real difference in Mehl et al., arXiv:2010.07168). So a metal's formation energy can be about 0.1 eV too high for each Sn atom, as our fit to measured intermetallics also finds, with a wide scatter. That changes its energy above the hull only where elemental Sn is a competing phase."], "structure": {"cell": {"a": 3.172, "c": 5.377}, "sites": [["In", "1a", 0, 0, 0], ["Sn", "1d", 0.5, 0.5, 0.5]], "relaxed_in": "r²SCAN", "before_relaxation": {"source": "a calculated one from the Alexandria database", "space_group": "P4/mmm", "cell": {"a": 3.354, "c": 4.896}, "sites": [["In", "1a", 0, 0, 0], ["Sn", "1d", 0.5, 0.5, 0.5]]}}, "values": {"formation_energy_eV_per_atom": 0.121, "energy_above_hull_meV_per_atom": 121, "cohesive_energy_eV_per_atom": 2.71, "band_gap_eV": 0.0, "states_at_fermi_level_per_eV_per_atom": 0.5, "unenhanced_sommerfeld_coefficient_mJ_per_K2_per_mol_of_atoms": 1.18, "density_g_per_cm3": 7.17, "volume_Å3_per_atom": 27.06, "magnetic_order": "none", "formation_energy_with_spin_orbit_eV_per_atom": 0.124, "band_gap_with_spin_orbit_eV": 0.0, "states_at_fermi_level_with_spin_orbit_per_eV_per_atom": 0.5, "dimensions_of_bonding": 3, "is_polar": false, "nearest_neighbours_Å": {"In–In": 3.17, "Sn–Sn": 3.17}, "neighbours": {"In": "4 In at 3.17 Å and 8 Sn at 3.50 Å [cuboctahedron]", "Sn": "4 Sn at 3.17 Å and 8 In at 3.50 Å [cuboctahedron]"}, "lowest_mixture_of_other_formulas": [{"formula": "In", "share_of_atoms": 0.5}, {"formula": "Sn", "share_of_atoms": 0.5}], "energy_above_that_mixture_meV_per_atom": 121}, "measured": ["Measured on InSn (phase not stated): band gap 0 eV (a metal, no gap)."], "notes_on_the_results": {"notes": ["Another structure of this formula, one built by analogy with a form of InPb, in space group R-3m, is level with the crystal, and has nearly the same volume.", "No moments survive from a start with parallel spins."]}, "run_times": {"relaxation_and_ground_state": ["The learned potential PET-MAD, first guess at the structure, which DFT may not use (2 atoms): 9 s on 4 vCPUs (AMD EPYC).", "r²SCAN single point, 3 runs (2 atoms): from 6 s (245 k-points, spin-polarised) to 11 s (968 k-points, spin-polarised, light settings) on 4 vCPUs (Intel Xeon), summing to 24 s.", "r²SCAN relaxation, 3 runs (2 atoms): from 23 s (1,690 k-points, 8 steps) to 32 s (3,872 k-points, 5 steps) on 4 vCPUs (Intel Xeon), summing to 86 s.", "r²SCAN single point with band energies (2 atoms, 720 k-points, bands at 342 k-points): 11 s on 4 vCPUs (Intel Xeon).", "r²SCAN single point with density of states (2 atoms, 2,744 k-points): 16 s on 4 vCPUs (Intel Xeon).", "r²SCAN+SOC single point with density of states (2 atoms, 2,744 k-points): 20 s on 16 vCPUs (Intel Xeon).", "Together these used 15 vCPU-minutes."]}}